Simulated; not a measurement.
{"formula": "YNbCo2Sb2", "space_group": "Pmn2_1", "property": "effective masses", "method": {"name": "r²SCAN without spin–orbit coupling or phonons, as the bare bands' conductivity masses, averaged over each edge's carriers at 300 K", "program": "The DFT code and BoltzTraP2 26.3.1", "known_error": "We have no test on the edges of a gap that may lie between d levels, whose masses depend strongly on the functional."}, "notes": ["A carrier's mass is the harmonic mean over directions.", "The distance to the next band is the least at one k-point, among the states within 0.1 eV of the edge.", "Spin–orbit coupling on its heavy atoms can change the masses markedly.", "Spin–orbit coupling splits a degenerate valence top, and can make the holes' density-of-states mass lighter.", "Coordinates of k are in the reciprocal axes of the conventional cell.", "The remaining notes are on the crystal's structure and ground state.", "r²SCAN puts the magnetic metals Cr, Fe and Co too low in energy beside many of their compounds, so one that has been made can seem unstable, most of all where that element is among its competing phases."], "caution": "Some of these results are doubtful; see the notes after them.", "structure": {"cell": {"a": 4.304, "b": 8.684, "c": 6.119}, "sites": [["Y", "2a", 0, 0.1223, 0], ["Nb", "2a", 0, 0.6212, 0.0164], ["Co", "2a", 0, 0.3899, 0.2731], ["Co", "2a", 0, 0.8445, 0.2309], ["Sb", "2a", 0, 0.1363, 0.4993], ["Sb", "2a", 0, 0.6209, 0.5197]], "relaxed_in": "r²SCAN", "starting_structure": "a calculated one from the Open Quantum Materials Database"}, "values": {"electron_mass_mₑ": 1.5, "electron_masses_by_direction_mₑ": {"along c": 1.1, "along a": 1.7, "along b": 2.1}, "electron_density_of_states_mass_mₑ": 2.7, "effective_density_of_conduction_states_at_300_K_per_cm3": 1.1e+20, "conduction_bottom_at": "zone-boundary point k = (0.5, 0, 0)", "distance_to_the_next_conduction_band_eV": 0.0, "hole_mass_mₑ": 2.4, "hole_masses_by_direction_mₑ": {"along c": 1.8, "along a": 2.4, "along b": 4.0}, "hole_density_of_states_mass_mₑ": 4.6, "effective_density_of_valence_states_at_300_K_per_cm3": 2.4e+20, "valence_top_at": "zone-boundary point k = (0, 0, 0.5)", "distance_to_the_next_valence_band_eV": 0.0}, "ground_state": {"method": "r²SCAN", "program": "dft", "energy_above_hull_meV_per_atom": 69, "magnetic_order": "none"}, "notes_on_the_results": {"notes": ["Two bands meet at the conduction bottom.", "Two bands meet at the valence top.", "HSE06 puts the valence top at Γ, so the holes' masses may differ from these.", "The remaining notes are on the crystal's structure and ground state.", "Without spin–orbit coupling, a narrow gap in r²SCAN of a compound of Sb, Te, Hg or Tl can be too wide as well as too narrow."]}, "run_times": {"this_property": ["r²SCAN single point with band energies, 3 runs (12 atoms, 54 k-points): from 15 s (bands at 2 k-points) to 33 s (bands at 54 k-points) on 4 vCPUs (AMD EPYC), summing to 74 s.", "r²SCAN single point with band energies, 4 runs (12 atoms, 54 k-points): from 26 s (bands at 249 k-points) to 34 s (bands at 284 k-points) on 16 vCPUs (AMD EPYC), summing to 2.0 min.", "BoltzTraP2, band interpolation and Boltzmann transport (12 atoms, 10 bands, 582 irreducible k-points): 18 s on 4 vCPUs (AMD EPYC).", "Together these used 38 vCPU-minutes."]}}